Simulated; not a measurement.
{"formula": "Sn3Br5Cl", "space_group": "Cmmm", "property": "relaxed structure and formation energy", "method": {"name": "r²SCAN+rVV10", "program": "our DFT code"}, "notes": ["A learned potential took the relaxation's first steps, and DFT finished it. No distortion of lower symmetry was looked for, except any that an order of spins or orbitals brings, so the crystal may be unstable against one.", "The values with spin–orbit coupling rest on a further run, with no atom moved. All the others leave it out. In our tests on six compounds, our DFT code and VASP differed by 0.01 eV per atom on average in the coupling's effect on the formation energy.", "The hull is built from a list of measured and predicted phases of these elements, in the same method. Most of those were relaxed by a learned potential and then loosely by DFT, which in a few left the potential's cell as it was.", "A label such as Sn1 counts that element's sites, in the structure's order.", "The formation energy is relative to grey Sn, solid Br₂ and Cl₂ molecules.", "Our list of phases has no other structure of this formula, so none was compared.", "The gap of a halide in r²SCAN+rVV10 is typically 25 to 35% too narrow, by our tests.", "With spin–orbit coupling a gap in r²SCAN+rVV10 is usually too narrow, so it needn't be nearer the real one than the gap without."], "structure": {"cell": {"a": 9.925, "b": 29.14, "c": 4.354}, "sites": [["Sn", "2a", 0, 0, 0], ["Sn", "2c", 0.5, 0, 0.5], ["Sn", "4i", 0, 0.3399, 0], ["Sn", "4j", 0, 0.1689, 0.5], ["Br", "4g", 0.2965, 0, 0], ["Br", "4j", 0, 0.0689, 0.5], ["Br", "4j", 0, 0.271, 0.5], ["Br", "8p", 0.2031, 0.1655, 0], ["Cl", "4j", 0, 0.4034, 0.5]], "relaxed_in": "r²SCAN+rVV10", "before_relaxation": {"source": "a calculated one from the Alexandria database", "space_group": "Cmmm", "cell": {"a": 10.05, "b": 29.528, "c": 4.443}, "sites": [["Sn", "2a", 0, 0, 0], ["Sn", "2c", 0.5, 0, 0.5], ["Sn", "4i", 0, 0.3396, 0], ["Sn", "4j", 0, 0.1688, 0.5], ["Br", "4g", 0.2984, 0, 0], ["Br", "4j", 0, 0.0682, 0.5], ["Br", "4j", 0, 0.2714, 0.5], ["Br", "8p", 0.2014, 0.1662, 0], ["Cl", "4j", 0, 0.4027, 0.5]]}}, "values": {"formation_energy_eV_per_atom": -0.829, "energy_above_hull_meV_per_atom": 72, "cohesive_energy_eV_per_atom": 2.95, "band_gap_eV": 1.71, "gap_is_direct": false, "least_direct_gap_eV": 2.0, "density_g_per_cm3": 4.17, "volume_Å3_per_atom": 34.98, "magnetic_order": "none", "formation_energy_with_spin_orbit_eV_per_atom": -0.817, "band_gap_with_spin_orbit_eV": 1.58, "least_direct_gap_with_spin_orbit_eV": 1.84, "dimensions_of_bonding": 3, "is_polar": false, "nearest_neighbours_Å": {"Sn–Cl": 2.82, "Sn–Br": 2.92}, "neighbours": {"Sn1 and Sn4": "6 Br at 2.92 to 2.97 Å [SnBr₆ octahedron, angles 85 to 95°]", "Sn2": "2 Cl at 2.82 Å and 4 Br at 2.97 Å [SnCl₂Br₄ octahedron, angles 86 to 94°]", "Sn3": "2 Cl at 2.86 Å and 4 Br (2 at 2.95 and 2 at 2.96 Å) [SnCl₂Br₄ octahedron, angles 83 to 99°]", "Br1, Br2, Br3 and Br4": "3 Sn at 2.92 to 2.97 Å", "Cl": "3 Sn (1 at 2.82 and 2 at 2.86 Å)"}, "lowest_mixture_of_other_formulas": [{"formula": "SnBr2", "space_group": "Pnma", "share_of_atoms": 0.667, "formation_energy_eV_per_atom": -0.832, "structure_is_from": "the Materials Project"}, {"formula": "SnBrCl", "space_group": "Pnma", "share_of_atoms": 0.333, "formation_energy_eV_per_atom": -1.038, "structure_is_from": "OQMD"}], "energy_above_that_mixture_meV_per_atom": 72}, "notes_on_the_results": {"notes": ["Through their 6 Br, Sn1 and Sn4 each share edges with 2 Sn, and corners with 8 Sn (Sn–Br–Sn 133°). Through their 4 Br and 2 Cl, Sn2 and Sn3 each share edges with 2 Sn, and corners with 8 Sn (Sn–Cl/Br–Sn 130 to 133°).", "The relaxed crystal is itself among the listed phases, one from Alexandria.", "No moments survive from a start with parallel spins.", "The band gap is indirect, from a point near k = (0, 0, 0.18) to the zone-boundary point k = (0.5, 0.5, 0.5). The least direct gap lies at Γ. Here k is in the reciprocal axes of the conventional cell."], "on_the_method": {"known_error": "On compounds with a large volume per atom in our tests, it missed measured formation enthalpies by 0.06 eV per atom and volumes by 1.7% on average. Its competing phases and elements may have used any of our builds. Put on one zero, their energies agreed within 0.13 meV per atom in nine of ten, but about one magnetic run in fifty ended in another state."}}, "run_times": {"relaxation_and_ground_state": ["The learned potential PET-MAD, first guess at the structure, which DFT may not use (18 atoms): 14 s on 4 vCPUs (AMD EPYC).", "Our DFT code, r²SCAN+rVV10 single point, 2 runs (18 atoms): 23 s (15 k-points) and 26 s (18 k-points, spin-polarised) on 4 vCPUs (Intel Xeon).", "Our DFT code, r²SCAN+rVV10 single point (18 atoms, 60 k-points): 9 s on 16 vCPUs (Intel Xeon).", "Our DFT code, r²SCAN+rVV10 relaxation (18 atoms, 18 k-points, 6 steps): 18 s on 16 vCPUs (Intel Xeon).", "Our DFT code, r²SCAN+rVV10 single point with band energies, 2 runs (18 atoms, 18 k-points): 9 s (bands at 22 k-points) and 21 s (bands at 37 k-points) on 16 vCPUs (Intel Xeon).", "Our DFT code, r²SCAN+rVV10 single point with band energies (18 atoms, 18 k-points, bands at 7 k-points): 31 s on 4 vCPUs (Intel Xeon).", "Our DFT code, r²SCAN+rVV10+SOC single point with band energies, 2 runs (18 atoms, 15 k-points): 21 s (bands at 11 k-points) and 23 s (with a search for the band edges over many further k-points) on 16 vCPUs (Intel Xeon).", "Together these used 33 vCPU-minutes."]}}